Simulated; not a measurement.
{"formula": "Ni", "space_group": "Fm-3m", "property": "core-level shift in X-ray photoemission", "of": {"line": "Ni 2p", "reference": "NiAl, in space group 221"}, "method": {"name": "r²SCAN without spin–orbit coupling, with a core electron lifted to the Fermi level on one atom in a supercell of 64 atoms, and the valence electrons relaxed (ΔSCF). Our own script subtracts the reference crystal's result", "program": "VASP 6.6.1", "known_error": "Our only tests on magnets were ten lines of Fe, Co, Ni, NiO, Co₃Sn₂S₂, CuBi₂O₄ and VN (to which r²SCAN gives moments), of which divalent Cu's lay 1.5 eV below the measured one, and the others from 0.7 below to 0.4 above, while in ionic oxides without moments most lines were about 1 eV too high."}, "notes": ["A positive shift is a higher binding energy than the reference's. The initial-state part is from the level's depth in the ground state, and the screening part is positive where the hole is screened less well than in the reference. Satellites, vibrations and surfaces are left out.", "The level's depth is from the crystal's own cell, and the screening part from two runs of the supercell with the same settings, with the hole and without. There the hole's atom is a species of its own, and the others may have softer PAW files.", "The reference was calculated at its measured structure.", "The remaining notes are on the crystal's structure and ground state.", "r²SCAN can give a metal moments that are too large, or that the real one lacks, and can choose the wrong order."], "caution": "Some of these results are doubtful; see the notes after them.", "structure": {"cell": {"a": 3.478}, "sites": [["Ni", "4a", 0, 0, 0]], "relaxed_in": "r²SCAN", "starting_structure": "a measured one from the Crystallography Open Database"}, "values": {"binding_energy_from_the_fermi_level_eV": 852.2, "binding_energy_shift_eV": -0.6, "initial_state_part_eV": 0.21, "screening_part_eV": -0.81, "counted_from": "the Fermi level", "reference_counted_from": "the Fermi level"}, "measured": ["The measured binding energy of the core level of its Ni atoms is 852.65 ± 0.2 eV, for the 2p3/2 line, counted from the Fermi level (quoted by Hsu et al., ONR Technical Report No. 13, 1988)."], "ground_state": {"method": "r²SCAN", "program": "our DFT code", "energy_above_hull_meV_per_atom": 0, "magnetic_order": "ferromagnetic"}, "notes_on_the_results": {"notes": ["The spins were started in the crystal's ferromagnetic order. The reference, NiAl, is calculated with no moments allowed, so any shift includes what the moments themselves do. The calculated moment on Ni, if it is real, would split the line into a multiplet. That is left out, since the level is averaged over both spins, so a spectrum's tallest peak may lie elsewhere. The hole changes its atom's valence moment from 0.8 to 0.0 μB. A real line then has satellites, and this is the energy of its best screened part.", "The remaining notes are on the crystal's structure and ground state.", "Only estimates put some other structures of this formula higher, so one may still be lower. They rest partly on a stored DFT result in our DFT code's r²SCAN, and partly on a structure that a learned potential relaxed, and DFT didn't."]}, "run_times": {"this_property": ["VASP, r²SCAN ground state with its core levels, 2 runs: 33 s (2 atoms, 8,788 k-points) and 45 s (1 atom, 27×27×27 k-mesh, spin-polarised) on 16 vCPUs.", "VASP, r²SCAN ΔSCF core-level binding energy from a ground state and a core-hole run, 2 runs (4×4×4 k-mesh): 3.7 min (32 atoms) and 65 min (64 atoms, spin-polarised) on 16 vCPUs.", "Together these used 19 vCPU-hours.", "Its runs, timed or not, include those on its reference."]}}